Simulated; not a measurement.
{"property": "capture of carriers at a defect's level", "host": "crystalline InGaZnO₄, with Ga and Zn ordered in rows", "formula": "InGaZnO4", "space_group": "P2/m", "defect": "Mg on a site of Zn next to a vacancy of Zn", "symbol": "Mg_Zn–v_Zn", "level": "(+1/0)", "series": ["Capture at the levels of Mg_Zn–v_Zn in crystalline InGaZnO₄, with Ga and Zn ordered in rows", "Capture at the (+1/0) level of Mg_Zn in crystalline InGaZnO₄, with Ga and Zn ordered in rows, alone and with a neighbouring defect", "Capture at the (+1/0) level of v_Zn in crystalline InGaZnO₄, with Ga and Zn ordered in rows, alone and with a neighbouring defect"], "method": "Every value is calculated by DFT, and not measured, in our plane-wave PAW DFT code. Each is under its method's name: the screened hybrid HSE06; DD-r²SCAN, which is r²SCAN with a share of 1/ε∞ = 0.247 of unscreened exact exchange; the middle-range hybrid HISS; or plain r²SCAN, whose gap is too narrow. The cell has 168 sites, on r²SCAN's lattice, with one mean-value k-point and smooth cutoffs centred on 510 eV (HSE06 and HISS) and 540 eV (DD-r²SCAN and r²SCAN). Each charge's start came from a search of many sites, shapes and spins in r²SCAN and HSE06, on an earlier build. HSE06 relaxed those starts. To find two states that a downhill path joins, one charge's structure is then given the other charge and relaxed. Each method relaxed both states at those spins, and followed each along the line through the minima, with closed shells kept unpolarised. Lower electronic states were searched for at both minima's structures, and not at the other points. The points take a looser SCF tolerance than the default, which moved a test's energy by under 0.2 meV. Where the carrier leaves its orbital on the defect, the difference of the two curves is extended as a straight line. Levels have Kumagai and Oba's correction (Phys. Rev. B 89, 195205), and count from that method's own band edges. The ions beyond the cell are added, as a second vibration that a point charge displaces, to the relaxation energies, Huang–Rhys factors, light, barriers and cross-sections. Cross-sections follow Alkauskas, Yan and Van de Walle (Phys. Rev. B 90, 075202), on each method's anharmonic curves. All take HSE06's electron–phonon coupling with the bands within 26 meV of the edge, uncorrected for the cell's charge, and a point charge's Sommerfeld factor at HSE06's harmonic mean mass. That analysis is by our own code. There is no spin–orbit coupling, dispersion term, vibrational entropy or narrowing of the gap by vibrations.", "lab_check": {"result": "This kind missed most of the marks that were set before it was compared with measurements. Only its levels passed. The figures are HSE06's, mostly for Si, Ge and GaN, and no gate oxide or silicon nitride was checked.", "levels": "Passed in HSE06 and DD-r²SCAN, and missed in the other two. 55 of 57 were found, and missed by 0.13 eV on average (10% of the gap), and by up to 0.67. DD-r²SCAN's missed by 0.13, HISS's by 0.18 and r²SCAN's by 0.28. Differences within a host missed by 0.14 eV, which is 90% of their mean size, though those over 0.2 eV had the right sign in 93% of pairs. The only three in oxides (Ga₂O₃ and ZnO) were all about 0.4 eV too shallow (34 to 71% of their depth). HSE06's gaps of GaN and AlN are 8% too narrow, and the other hybrids' 5 to 16% too wide. Oxides' gaps may be further off.", "relaxation_energies": "Missed. 20 were too large by 0.17 eV on average (53% of the measured mean), as an offset and not a factor, and the other hybrids' were larger still. In GaN about 0.07 eV of that comes from how the measured ones are defined. Changes within a host were good to 28%, and those over 0.1 eV had the right sign in 96% of pairs. Ten phonon energies were 37% too low, largely as they leave out the ions beyond the cell.", "light": "Missed. All 16 energies were too low, by 0.45 eV on average (17%; DD-r²SCAN's missed by 12% and HISS's by 11%) and by up to 1.3 in ZnO, though changes over 0.2 eV within a host all had the right sign. Ten widths in GaN were within 11% on average, but their order was unreliable.", "cross_sections": "Missed badly. 30 of 44 got a value. The 16 that release under three times their relaxation energy were off by a median factor of 10, and by up to 10⁵. The other 14 were off by a median factor of about 6,000, and by up to 10¹⁰ or more, nearly all too low, as were all 7 at attractive centres.", "barriers": "Missed. The cross-sections' own had a value for only 11, which missed by 0.02 eV on average, or as much as their size. Of the 16 classical barriers on the curves, 8 were under 0.1 eV, and the rest were 0.12 to 2.3 eV. So a high barrier or a small cross-section here doesn't show that the real capture is slow."}, "known_error": "A random sample, of 69 levels of 25 defects, was repeated in HSE06 in a cell about twice as large, at one k-point. In gaps over 2 eV the levels moved by 0.3% of the gap on average, the relaxation energies by 1.5% of their mean and the barriers by 5% of theirs. In narrower gaps those were 1.3%, 7% and 27%, the last mostly in a few cases. Cross-sections typically moved under twofold, but at worst by over 10⁵ (in Ge). By the later, fuller set of those repeats, about one in nine distances between the minima, and one in seven Huang–Rhys factors, moved by 10% or more. Searching 26 crossings in all coordinates changed their barriers by about 20% of their mean, and lowered 5 by over 0.1 eV. In a small cell, VASP's HSE06 repeated 172 sums of the two relaxation energies to 0.3% of their mean in the wider gaps, and to 0.5% in the narrower. In one more it ended in another electronic state, and was 55% higher. A barrier that rests on an extended curve is rough. Searching 61 defects again, with three times the random moves, found a lower state at 7 of their 183 stable charges (4%).", "definitions": "Q is the mass-weighted distance along the straight line from the higher charge's minimum (x = 0) to the lower's (x = 1). A charge's relaxation energy is its energy at the other's structure above its own minimum. Its phonon energy is from the cell's curvature along Q about that minimum, and its Huang–Rhys factor counts the phonons in its relaxation. A barrier on the curves is the least classical energy at which the two states meet, with the carrier at its band's edge. Tunnelling or a crossing off the line can make a real activation energy far lower, and a repulsive centre's field adds to it. Marcus's is (released − λ)²/4λ, for the mean relaxation energy λ, where the two are within twofold. A capture is inverted if it releases more than the final charge's relaxation energy. Light's energies are vertical ones, between the level and that band's edge. They're given where they lie in the gap and both charges keep the carrier on the defect, and don't show that it glows. A width is at half height, for a Gaussian. It takes one vibration along the line for all those in the cell, and so is narrower than they would give wherever soft and stiff ones both take part. A cross-section is for direct capture by many phonons alone, into one final structure, and is the coefficient over √(3kT/m), with the density-of-states mass. It leaves out capture through excited or hydrogen-like states, other vibrations, Auger capture and light, so a real one can be far larger. The carrier is taken to be in its band, though many oxides trap holes by themselves. A host's atom between the sites, with an empty site beside it, has sometimes just swung aside by about 1 Å, with its bonds whole. A small v is a vacancy.", "notes_with_values_in_HSE06_unless_they_name_another_method": ["Some of these results are doubtful; see the notes after them."], "band_gap_eV": {"HSE06": 3.02, "DD-r²SCAN": 4.08, "HISS": 4.04, "r²SCAN": 1.79}, "level_above_valence_band_eV": {"HSE06": 1.29, "DD-r²SCAN": 1.86, "HISS": 1.83, "r²SCAN": 0.32}, "distance_between_the_minima_u½Å": {"HSE06": 3.2, "DD-r²SCAN": 3.29, "HISS": 3.22, "r²SCAN": 3.44}, "longest_move_of_an_atom_Å": {"HSE06": 0.27, "DD-r²SCAN": 0.29, "HISS": 0.26, "r²SCAN": 0.31}, "part_of_each_relaxation_energy_from_ions_beyond_the_cell_eV": 0.26, "states": [{"charge": 1, "net_spin_μB": 1, "structure_in_HSE06": "One O lies between the sites, with 1 O at 1.30 Å and 1 In at 2.37 Å. One Mg lies on a 5-fold site of Zn, with 5 O at 1.98 to 2.10 Å. A 5-fold site of Zn is empty, 1.33 Å from the O and 3.07 Å from the Mg. A 4-fold site of O is empty, 1.32 Å from the O and 4.79 Å from the Mg. The two empty sites are 1.98 Å apart. Those two atoms are 4.20 Å apart.", "relaxation_is_a_rough_one_from_an_extended_curve_in": "r²SCAN", "relaxation_energy_eV": {"HSE06": 1.29, "DD-r²SCAN": 1.44, "HISS": 1.57, "r²SCAN": 0.95}, "phonon_energy_meV": {"HSE06": 32, "DD-r²SCAN": 32, "HISS": 33, "r²SCAN": 24}, "Huang_Rhys_factor": {"HSE06": 36.0, "DD-r²SCAN": 41.0, "HISS": 43.0, "r²SCAN": 32.0}}, {"charge": 0, "net_spin_μB": 0, "structure_in_HSE06": "One O lies between the sites, with 1 O at 1.46 Å and 1 In at 2.10 Å. One Mg lies on a 5-fold site of Zn, with 5 O at 1.98 to 2.09 Å. A 5-fold site of Zn is empty, 1.49 Å from the O and 3.08 Å from the Mg. A 4-fold site of O is empty, 1.12 Å from the O and 4.79 Å from the Mg. The two empty sites are 1.98 Å apart. Those two atoms are 4.43 Å apart.", "relaxation_energy_eV": {"HSE06": 1.57, "DD-r²SCAN": 1.66, "HISS": 1.73, "r²SCAN": 1.3}, "phonon_energy_meV": {"HSE06": 34, "DD-r²SCAN": 34, "HISS": 36, "r²SCAN": 27}, "Huang_Rhys_factor": {"HSE06": 42.0, "DD-r²SCAN": 45.0, "HISS": 44.0, "r²SCAN": 42.0}}], "electron_capture": {"reaction": "Mg_Zn–v_Zn(+1) + e⁻ → Mg_Zn–v_Zn(0)", "centre": "attractive", "energy_released_eV": {"HSE06": 1.73, "DD-r²SCAN": 2.22, "HISS": 2.22, "r²SCAN": 1.47}, "barrier_rests_on_an_extended_curve_in": "r²SCAN", "barrier_on_the_curves_eV": {"HSE06": 0.0, "DD-r²SCAN": 0.05, "HISS": 0.03, "r²SCAN": 0.01}, "Marcus's_barrier_eV": {"HSE06": 0.02, "DD-r²SCAN": 0.07, "HISS": 0.05, "r²SCAN": 0.03}, "emitted_light_eV": {"HSE06": 0.16, "DD-r²SCAN": 0.56, "HISS": 0.49, "r²SCAN": 0.17}, "absorbed_light_that_frees_the_carrier_eV": {"HSE06": 3.02, "DD-r²SCAN": 3.66, "HISS": 3.78}, "doubts_on_the_cross_section": "An attractive centre often captures much faster through its hydrogen-like states.", "direct_multiphonon_cross_section_at_300_K_cm²": {"HSE06": 3e-15, "DD-r²SCAN": 9.5e-16, "HISS": 1.3e-15, "r²SCAN": 3.5e-15}, "its_range_among_the_hybrids_in_decades": 0.5, "in_HSE06": {"coupling_eV_per_u½Å": 0.0066, "coupling_taken_at": "Mg_Zn–v_Zn(0)", "Sommerfeld_factor_at_300_K": 6.9, "coefficient_at_300_K_cm³_per_s": 7e-08, "cross_section_cm²": {"150 K": 6.6e-15, "450 K": 1.8e-15}, "its_activation_energy_near_300_K_eV": -0.03}}, "hole_capture": {"reaction": "Mg_Zn–v_Zn(0) + h⁺ → Mg_Zn–v_Zn(+1)", "centre": "neutral", "energy_released_eV": {"HSE06": 1.29, "DD-r²SCAN": 1.86, "HISS": 1.83, "r²SCAN": 0.32}, "barrier_rests_on_an_extended_curve_in": "DD-r²SCAN, HISS and r²SCAN", "barrier_on_the_curves_eV": {"HSE06": 0.0, "DD-r²SCAN": 0.05, "HISS": 0.01}, "Marcus's_barrier_eV": {"HSE06": 0.0, "DD-r²SCAN": 0.02, "HISS": 0.0, "r²SCAN": 0.14}, "emitted_light_eV": {"DD-r²SCAN": 0.42, "HISS": 0.26}, "absorbed_light_that_frees_the_carrier_eV": {"HSE06": 2.86, "DD-r²SCAN": 3.53, "HISS": 3.56, "r²SCAN": 1.62}, "doubts_on_the_cross_section": "A value over 2.1e-14 cm² passes what s-wave scattering allows at 300 K, so it only shows that the capture is very fast.", "direct_multiphonon_cross_section_at_300_K_cm²": {"HSE06": 4.2e-14, "DD-r²SCAN": 1.2e-14, "HISS": 2.4e-14, "r²SCAN": 4.6e-16}, "its_range_among_the_hybrids_in_decades": 0.5, "in_HSE06": {"coupling_eV_per_u½Å": 0.031, "coupling_taken_at": "Mg_Zn–v_Zn(+1)", "Sommerfeld_factor_at_300_K": 1.0, "coefficient_at_300_K_cm³_per_s": 3.4e-07, "cross_section_cm²": {"150 K": 6.7e-14, "450 K": 3e-14}, "its_activation_energy_near_300_K_eV": -0.02}}, "agreement_between_methods": {"the_level_lies": {"in the gap's lower half": "HSE06, DD-r²SCAN, HISS and r²SCAN"}, "the_lower_barrier_on_the_curves_is": {"neither, within 0.05 eV or both too high": "HSE06, DD-r²SCAN and HISS", "the electron's": "r²SCAN"}, "the_electron's_capture_is": {"inverted": "HSE06, DD-r²SCAN, HISS and r²SCAN"}, "the_hole's_capture_is": {"inverted": "HSE06, DD-r²SCAN and HISS", "not inverted": "r²SCAN"}, "range_of_λ_among_the_hybrids_as_percent_of_its_mean": 14}, "atoms_in_HSE06": {"orbital_that_takes_the_carrier": "By Löwdin's projections at x = 0.5 and one k-point, which can make like atoms differ, it has 50% on O1 (mostly p) and 31% on O2 (mostly p), and 1% on the half of the atoms that is furthest from the defect.", "bonds_and_near_distances_that_change_most_Å_from_+1_to_0": ["In2–O1 2.372 → 2.100", "O1–O3 3.523 → 3.787", "O1–O8 2.967 → 3.138", "O1–O2 1.304 → 1.461", "Zn1–O2 2.194 → 2.044", "Ga2–O13 2.405 → 2.273", "O3–O2 2.962 → 3.074", "Ga1–O2 2.033 → 1.929", "Zn1–O12 1.958 → 2.015"], "shortest_distances_between_a_vacancy's_neighbours_Å": ["O–O 1.30 → 1.46 (3.07 in the perfect crystal)", "O–O 2.83 → 2.85 (2.72 in the perfect crystal)", "O–O 2.94 → 3.04 (3.07 in the perfect crystal)", "O–O 2.96 → 3.07 (2.72 in the perfect crystal)", "O–O 3.04 → 3.06 (2.92 in the perfect crystal)", "O–O 2.97 → 3.14 (2.97 in the perfect crystal)"], "columns": "atom | place at x = 0, in Å from the defect's middle | move to x = 1, in Å | moments at x = 0 and 1, in μB | Bader charges likewise", "nearest_atoms": ["O1 | 0.97 -0.11 -0.86 | 0.01 0.12 -0.24 | 0.55 0.00 | -0.30 -0.66", "Mg1 | -1.40 -0.58 2.57 | -0.01 0.00 0.00 | 0.00 0.00 | 1.75 1.75", "O2 | 1.77 -0.45 0.11 | 0.00 0.00 -0.08 | 0.35 0.00 | -0.49 -0.74", "O3 | 0.34 0.37 2.57 | -0.03 0.02 0.03 | 0.01 0.00 | -1.40 -1.40", "O4 | -3.15 0.34 2.40 | -0.01 0.00 0.01 | 0.00 0.00 | -1.42 -1.42", "O5 | -1.48 -2.56 2.41 | 0.00 0.00 0.01 | 0.00 0.00 | -1.42 -1.42", "O6 | 0.30 2.37 0.56 | -0.02 0.06 0.04 | 0.01 0.00 | -1.31 -1.31", "O7 | -1.39 -0.58 4.65 | -0.01 0.00 0.01 | 0.00 0.00 | -1.36 -1.36", "O8 | -1.60 -0.70 0.49 | -0.02 -0.01 0.01 | 0.00 0.00 | -1.38 -1.38", "In1 | -1.57 -0.69 -2.95 | 0.05 0.00 0.06 | 0.00 0.00 | 1.94 1.95", "In2 | 2.00 -0.67 -2.92 | -0.02 0.00 0.10 | 0.02 0.00 | 1.97 1.96", "In3 | 0.23 2.42 -2.92 | 0.03 -0.05 0.08 | 0.00 0.00 | 1.94 1.95", "O9 | 1.80 1.27 -3.71 | 0.02 0.01 -0.03 | 0.00 0.00 | -1.29 -1.29", "O10 | 0.21 -1.48 -3.82 | 0.00 -0.02 -0.04 | 0.00 0.00 | -1.31 -1.32", "O11 | 1.90 -2.53 -1.82 | 0.01 -0.10 -0.04 | 0.02 0.00 | -1.29 -1.31", "Zn1 | 1.84 -2.64 0.17 | -0.01 0.15 -0.05 | 0.02 0.00 | 1.37 1.36", "Ga1 | 3.60 0.45 0.16 | -0.10 -0.04 -0.03 | 0.01 0.00 | 1.99 1.99", "O12 | 3.58 -3.45 0.54 | -0.02 0.03 0.01 | 0.00 0.00 | -1.33 -1.33", "O13 | 1.82 -0.63 -6.05 | -0.01 0.01 -0.09 | 0.00 0.00 | -1.34 -1.34", "Ga2 | 1.82 -0.62 -8.46 | 0.00 0.00 0.04 | 0.00 0.00 | 1.98 1.98"]}, "curves_in_HSE06": {"columns": "x | Q in u½Å | the cell's energy in eV above its own minimum, of Mg_Zn–v_Zn(+1) | of Mg_Zn–v_Zn(0). Brackets mark a point that the curve leaves out, as one charge's electrons are changing their state there or before it, and a dash one that wasn't obtained.", "points": ["-1.40 | -4.48 | 2.606 | –", "-1.04 | -3.32 | 1.408 | (4.557)", "-0.69 | -2.21 | 0.608 | (3.406)", "-0.34 | -1.10 | 0.148 | 2.299", "0.00 | 0.00 | 0.000 | 1.310", "0.25 | 0.80 | 0.075 | 0.749", "0.50 | 1.60 | 0.292 | 0.339", "0.75 | 2.40 | 0.629 | 0.086", "1.00 | 3.20 | 1.030 | 0.000", "1.32 | 4.23 | (1.493) | 0.148", "1.64 | 5.25 | – | 0.610", "1.96 | 6.28 | – | 1.409", "2.29 | 7.35 | – | 2.605"]}, "host_crystal": {"primitive_cell_Å": ["6.6346 0.0248 0.0275", "-1.6479 2.8543 0.0000", "1.6985 0.9806 8.6074"], "supercell_matrix": [[-2, -3, 1], [0, 3, -1], [-1, -3, -1]], "nearest_image_Å": 13.2, "means_over_directions_in_r²SCAN": {"optical_permittivity": 4.05, "static_permittivity": 11.9, "mean_longitudinal_optical_phonon_meV": 70}, "masses_of_one_band_and_valley_in_HSE06": {"electron": {"density_of_states": 0.25, "harmonic_mean": 0.25}, "hole": {"density_of_states": 2.1, "harmonic_mean": 1.7}}}, "notes_on_the_results": {"notes_with_values_in_HSE06_unless_they_name_another_method": ["Mg_Zn–v_Zn(0) is never the lowest charge (a negative U), by at least 0.07 eV: +1 and -2 are equal at 1.22 eV from the valence band's edge.", "In r²SCAN the search's lowest Mg_Zn–v_Zn(0) had a net spin of 2 μB, but that method's values here are at HSE06's spin."]}, "run_times": ["HSE06 relaxation and search for lower electronic states in our DFT code, 3 runs (167 atoms): 25 to 37 s each on one H100.", "HSE06 in our DFT code: both charges' relaxations, the points of both curves, and the searches for lower electronic states (167 atoms): 224 s on one H100.", "HSE06 relaxation of the perfect supercell, and band edges in the primitive cell, in our DFT code (168 atoms): 20 s on one H200.", "HSE06 electron–phonon couplings with the band edges in our DFT code (167 atoms): 177 s on one H100.", "DD-r²SCAN in our DFT code: both charges' relaxations, the points of both curves, and the searches for lower electronic states (167 atoms): 309 s on one H100.", "DD-r²SCAN relaxation of the perfect supercell, and band edges in the primitive cell, in our DFT code (168 atoms): 27 s on one H200.", "HISS in our DFT code: both charges' relaxations, the points of both curves, and the searches for lower electronic states (167 atoms): 311 s on one H100.", "HISS relaxation of the perfect supercell, and band edges in the primitive cell, in our DFT code (168 atoms): 41 s on one H200.", "r²SCAN in our DFT code: both charges' relaxations, the points of both curves, and the searches for lower electronic states (167 atoms): 1,209 s on 32 vCPUs (AMD EPYC 9755).", "r²SCAN relaxation of the perfect supercell, and band edges in the primitive cell, in our DFT code (168 atoms): 18 s on 32 vCPUs (AMD EPYC)."]}